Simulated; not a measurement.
{"formula": "CrB4", "space_group": "Immm", "property": "phonon spectrum", "method": {"name": "harmonic phonons by finite displacements in r²SCAN", "program": "Our DFT code for the forces and phonopy 4.13 for the interpolation, with our own scripts for the force constants and sums", "known_error": "In our tests of r²SCAN, 11 of 136 crystals with a measured structure had an imaginary mode, and in 7 crystals whose lowest mode was at 20i to 73i cm⁻¹, VASP's lay within 9 cm⁻¹ of it."}, "notes": ["The force constants are from frozen waves at 12 distinct wavevectors, on a superlattice that is at least 10 Å across.", "The electrons are smeared by 0.15 eV, which weakens any anomaly that comes from the Fermi surface.", "The zone's boundary is listed only where a wave doubles the cell.", "In a metal an imaginary mode can depend on the functional: in our test on a compound without moments, one of about 70i cm⁻¹ in r²SCAN was a real 75 in PBEsol.", "The k-points can move a metal's low modes far: in our tests a denser mesh raised one by half in one metal, and made a large imaginary one real in another.", "The dispersion's lines are in the reciprocal axes of the conventional cell, and run from Γ up to the wave that doubles the primitive cell. A point with * is interpolated, which is least sure for the lowest branches, and can make a real mode imaginary.", "A negative frequency is an imaginary one.", "Wavevectors q are in the reciprocal axes of the conventional cell.", "The remaining notes are on the crystal's structure and ground state.", "A real form can lie above another if it is made at high pressure or temperature. DFT can also misrank two forms, as r²SCAN puts rutile above anatase, and hcp Co above bcc.", "r²SCAN puts the magnetic metals Cr, Fe and Co too low in energy beside many of their compounds, so one that has been made can seem unstable, most of all where that element is among its competing phases."], "caution": "Some of these results are doubtful; see the notes after them.", "structure": {"cell": {"a": 2.85, "b": 4.731, "c": 5.46}, "sites": [["Cr", "2a", 0, 0, 0], ["B", "8l", 0, 0.1961, 0.3422]], "relaxed_in": "r²SCAN", "starting_structure": "a calculated one from the Materials Project"}, "values": {"has_imaginary_modes": true, "most_imaginary_frequency_cm-1": -158, "most_imaginary_at": "q = (0, 0, 1)", "highest_frequency_cm-1": 967, "optical_frequencies_at_gamma_cm-1": [383, 395, 480, 486, 495, 636, 679, 697, 716, 721, 860, 957], "frequencies_at_zone_boundary_cm-1": {"q = (0, 0, 1)": [-158, 344, 392, 421, 430, 434, 552, 555, 583, 650, 665, 754, 762, 918, 940], "q = (0, 1/2, 1/2)": [277, 298, 336, 420, 433, 449, 458, 568, 628, 649, 675, 714, 714, 913, 937], "q = (1/2, 1/2, 0)": [279, 336, 371, 392, 429, 512, 646, 663, 671, 675, 689, 707, 721, 892, 967], "q = (1/2, 0, 1/2)": [307, 329, 362, 437, 456, 461, 619, 627, 669, 685, 704, 733, 743, 889, 922]}, "dispersion_cm-1": {"(ζ, 0, 0)": {"ζ = 0": [0, 0, 0, 383, 395, 480, 486, 495, 636, 679, 697, 716, 721, 860, 957], "ζ = 1/4*": [216, 219, 268, 408, 448, 493, 520, 581, 666, 697, 707, 711, 714, 878, 958], "ζ = 1/2": [338, 360, 364, 368, 435, 494, 620, 638, 657, 686, 689, 717, 733, 897, 954], "ζ = 3/4*": [119, 338, 390, 423, 463, 484, 564, 599, 611, 650, 678, 739, 755, 912, 949], "ζ = 1": [-158, 344, 392, 421, 430, 434, 552, 555, 583, 650, 665, 754, 762, 918, 940]}, "(0, ζ, 0)": {"ζ = 0": [0, 0, 0, 383, 395, 480, 486, 495, 636, 679, 697, 716, 721, 860, 957], "ζ = 1/4*": [122, 131, 206, 399, 432, 464, 473, 535, 641, 669, 690, 707, 739, 874, 953], "ζ = 1/2": [183, 253, 348, 380, 402, 455, 530, 560, 649, 651, 687, 725, 755, 900, 944], "ζ = 3/4*": [25, 328, 399, 405, 409, 437, 539, 557, 612, 651, 671, 756, 761, 919, 935], "ζ = 1": [-158, 344, 392, 421, 430, 434, 552, 555, 583, 650, 665, 754, 762, 918, 940]}, "(0, 0, ζ)": {"ζ = 0": [0, 0, 0, 383, 395, 480, 486, 495, 636, 679, 697, 716, 721, 860, 957], "ζ = 1/4*": [112, 121, 226, 399, 409, 472, 498, 504, 643, 668, 700, 710, 727, 876, 961], "ζ = 1/2": [176, 227, 380, 387, 431, 452, 528, 528, 655, 655, 671, 692, 768, 901, 964], "ζ = 3/4*": [64, 308, 372, 430, 436, 437, 548, 551, 609, 663, 665, 703, 784, 915, 952], "ζ = 1": [-158, 344, 392, 421, 430, 434, 552, 555, 583, 650, 665, 754, 762, 918, 940]}}, "density_of_states": {"bin_width_cm-1": 50, "percent_of_modes": [0, 0, 1, 1, 2, 5, 6, 6, 10, 8, 3, 5, 9, 16, 11, 3, 0, 4, 6, 3], "percent_imaginary": 0.2}, "mean_frequency_cm-1": null, "zero_point_energy_meV_per_atom": null, "vibrational_entropy_J_per_K_mol_atoms": null, "isochoric_heat_capacity_J_per_K_mol_atoms": null}, "ground_state": {"method": "r²SCAN", "program": "our DFT code", "energy_above_hull_meV_per_atom": 9, "magnetic_order": "none"}, "notes_on_the_results": {"notes": ["The imaginary modes weren't calculated again with more k-points, although too few can make one where the bands are steep.", "There are imaginary modes at 1 of the 12 wavevectors that were calculated. The lowest calculated mode is 158i cm⁻¹ at the zone-boundary point q = (0, 0, 1). It has 100% of its kinetic energy on B. B moves furthest. So the crystal, as calculated, would distort at 0 K, unless zero-point motion prevents it. Heat can make such a structure stable, which harmonic phonons can't show.", "The sums over the modes don't count as values, since they need every mode to be real. With every imaginary mode, which is 0.2% of all, taken as a real one of the same size, the sums over the zone give a mean frequency of 578 cm⁻¹, a zero-point energy of 107.5 meV per atom, and at 298 K an entropy of 8.4 and a heat capacity of 13.8 J/(K·mol of atoms). The lowest gap in the spectrum runs from 784 to 860 cm⁻¹.", "The remaining notes are on the crystal's structure and ground state.", "The crystal lies 9 meV per atom above another structure of this formula, one from the Materials Project in space group Pnnm."]}, "run_times": {"this_property": ["Our DFT code, r²SCAN single point (5 atoms, 2,880 k-points): 14 s on 4 vCPUs (AMD EPYC).", "Our DFT code, r²SCAN single point, 51 runs: from 7 s (5 atoms, 2,880 k-points) to 45 s (20 atoms, 720 k-points) on 16 vCPUs, summing to 20 min.", "phonopy, phonon spectrum and thermal properties from given force constants (5 atoms): 2 s on 4 vCPUs (AMD EPYC).", "phonopy, phonon density of states from given force constants (5 atoms): 2 s on 4 vCPUs (AMD EPYC).", "phonopy, phonon dispersion from given force constants (5 atoms): 2 s on 4 vCPUs (AMD EPYC).", "Together these used 5.3 vCPU-hours."]}}